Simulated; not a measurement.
{"formula": "Hf2Zn3Al", "space_group": "P6_3/mmc", "property": "optical response and colour of a metal", "method": {"name": "r²SCAN", "program": "dft", "known_error": "In our tests on 21 metals, its reflectance near 633 nm missed the measured one by 4 percentage points in the median, but by 19 to 28 in copper, TiN and AuAl₂, and in an earlier test by 38 in VN."}, "notes": ["The spectrum is that of independent particles, without local fields or spin–orbit coupling. The free electrons' damping isn't calculated, but taken as 0.1 eV. The transitions between bands are smeared by 0.1 eV, and their lifetimes, which would smooth peaks and dips, are left out.", "A reflectance is a flat surface's at normal incidence, and the colour is that of its mirror reflection in daylight. They and ε are means over polarisations. The film is free-standing and has that mean ε, and the sunlight is AM1.5G. The sphere is far smaller than the wavelength, and a value for a range is a mean over photon energy.", "These are the figures of the magnetic order that is given, and can change much with that order. The plasma energy and colour can be far off if the moments are false.", "The lowest plasmon is taken as the first energy at which ε₁ rises through zero with an ε₂ under 2, or under 5 if that zero is sharp. The strongest peak of energy loss can lie far higher. Over 8 eV ε₁ often grazes zero, so the plasmon can be many eV wide, and another zero could have counted. Its energy hasn't been tested against measurement.", "The remaining notes are on the crystal's structure and ground state.", "r²SCAN can give a metal moments that are too large, or that the real one lacks, and can choose the wrong order."], "caution": "The crystal's structure or ground state is in some doubt; see the notes after the results.", "values": {"unscreened_plasma_energy_of_free_electrons_eV": 3.91, "polarisation_of_plasmon_and_onset": "none, as they are those of the mean ε", "lowest_plasmon_eV": 14.9, "interband_onset_eV": null, "reflectance_percent": {"450 nm": 46, "550 nm": 50, "633 nm": 52, "650 nm": 52}, "permittivity_at_633_nm": {"ε1": 0.17, "ε2": 18}, "interband_ε2": {"0.5 eV": 57, "0.75 eV": 52, "1 eV": 35, "1.25 eV": 27, "1.5 eV": 24, "2 eV": 18, "3 eV": 12, "5 eV": 11}, "colour_CIELAB": {"L*": 77, "a*": -1, "b*": 4, "C*": 4}, "sunlight_absorbed_by_an_opaque_piece_percent": 43, "daylight_through_a_10_nm_film_percent": 26, "width_of_hyperbolic_range_eV": 0.0, "absorption_of_a_small_sphere_in_water_um2_per_um3": {"400 to 700 nm": 17, "700 to 1350 nm": 5.7}, "mean_interband_ε2_from_800_to_2500_nm": 38}, "structure": {"cell": {"a": 5.202, "c": 8.351}, "sites": [["Hf", "4f", "1/3", "2/3", 0.0654], ["Zn", "6h", 0.8267, 0.6534, 0.25], ["Al", "2a", 0, 0, 0]], "relaxed_in": "r²SCAN", "starting_structure": "a calculated one from the Open Quantum Materials Database"}, "ground_state": {"method": "r²SCAN", "program": "dft", "energy_above_hull_meV_per_atom": 1, "magnetic_order": "ferromagnetic", "kind_of_order_is_decided_in_this_method": false}, "notes_on_the_results": {"notes": ["The mean ε₁ first rises through zero at 1.91 eV, but with an ε₂ of 18 that is too damped to count as a plasmon. The lowest zero that is sharp, or has little loss, is the plasmon at 14.90 eV.", "The mean ε₂ of the transitions between bands is already over 1 at 0.3 eV, the lowest energy that is looked at, so no onset is given. A clear window, in which it stays under 1 just above the plasmon, is looked for only where the plasmon lies under 5 eV.", "At 633 nm, by axis, ε is 2.0 + 17i across c and −3.4 + 19i along c. Depending on the polarisation, it reflects 50% across c and 56% along c, a contrast of 7 points by the unrounded values.", "The absorption of a small sphere of it in water has no strong, clear peak between 0.5 and 5 eV, but rises to 47 μm² per μm³ by 5 eV. The sphere's plasmon needs ε₁ near −3.5 and a small ε₂.", "From 1.73 eV to 2.91 eV, ε₁ is negative for one polarisation and positive for another, and that is the widest of several such stretches. But to count as hyperbolic it has to be larger in size than ε₂ in both, and no such range is 0.05 eV wide. Within that stretch it comes nearest at 2.12 eV, where ε is 2.6 + 17i across c and −3.9 + 16i along c.", "The remaining notes are on the crystal's structure and ground state.", "The magnetic order is undecided, since the lowest states are too close to rank with confidence."]}, "run_times": {"this_property": ["r²SCAN single point with independent-particle optics (12 atoms, 864 k-points, 173 bands, k·p interpolation between the k-points, spin-polarised): 2.2 min on 16 vCPUs (Intel Xeon)."]}}